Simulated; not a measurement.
{"formula": "Ag2BeSiS4", "space_group": "I-4", "property": "point defect", "of": {"defect": "Tm on Ag's site", "site": ["Ag", "2c", 0, 0.5, 0.25]}, "method": {"name": "r²SCAN supercell at one k-point, searched from several starting structures in PBEsol, corrected for its size, and set against HSE06's band edges, with the 4f electrons of Tm held in the core, as many as Tm³⁺ has", "program": "VASP 6.6.1, with our DFT code for the band edges and the permittivity, and pydefect 0.10.1 for the correction", "known_error": "This sort of defect wasn't checked systematically, but donors' levels deeper than 0.1 eV were 0.4 eV from measured ones on average, and anion vacancies' 0.6 eV; any level at which the 4f shell of Tm gains or loses an electron is missing, and so is any charge that needs one; formation energies were 0.5 eV off for Schottky and Frenkel pairs, nearly all in halides, and a like calculation of neutral oxygen vacancies was 0.8 eV off."}, "notes": ["Only the nearest neighbours are listed, so longer bonds may be left out.", "The remaining notes are on the crystal's structure and ground state.", "r²SCAN puts Cu's and Ag's filled d levels too high, so such a compound's gap is typically 0.6 to 1.1 eV too narrow, and can close."], "caution": "Some of these results are doubtful; see the notes after them.", "structure": {"cell": {"a": 5.63, "c": 9.646}, "sites": [["Ag", "2a", 0, 0, 0], ["Ag", "2c", 0, 0.5, 0.25], ["Be", "2b", 0, 0, 0.5], ["Si", "2d", 0, 0.5, 0.75], ["S", "8g", 0.1858, 0.25, 0.6232]], "relaxed_in": "r²SCAN", "starting_structure": "a calculated one from the Alexandria database"}, "values": {"stable_charges": null, "transition_levels": null, "formation_energy_with_fermi_level_at_valence_band_top_eV": null, "formation_energy_with_fermi_level_in_mid_gap_eV": null}, "ground_state": {"method": "r²SCAN", "program": "our DFT code", "energy_above_hull_meV_per_atom": 0, "magnetic_order": "none"}, "notes_on_the_results": {"notes": ["Charges from +2 to −4 were calculated, in a supercell of 48 atoms whose images lie 10.1 Å apart. There, at one mean-value k-point, away from Γ, VASP relaxed 25 defect structures with PBEsol, and then, with r²SCAN, the best at each charge that the defect held. A relaxation stops, often at its first step in the second functional, once it is predicted to gain under 4 meV more in the first or 8 meV in the second, and that gain is counted. One that runs out of steps may have up to 50 meV left. The size correction (after Kumagai and Oba) uses a static permittivity of 8.1 to 8.6 by axis. Of two sites it is on the one that is lowest at a charge of +2, by 0.11 eV in PBEsol. Its other charges were started only there, and on another site its levels may differ.", "The band edges are HSE06's, by our DFT code, 3.4 eV apart. Aligned by the mean electrostatic potential, HSE06's valence-band top lies 0.54 eV below r²SCAN's, and its conduction-band bottom 0.16 eV above r²SCAN's, whose gap is 2.68 eV with the supercell's settings. Unless it is said below, a deep level stays put while those edges move, so its depth changes by that edge's shift.", "The defect's levels aren't settled, since at a charge of 0, −1 and −2 the whole cell rearranged. Started from the same rearrangement, the perfect supercell gains nothing that matters in PBEsol, so the rearrangement is the defect's own, and reaches too far for this cell.", "The study goes on without counting those runs of the defect, so none of the numbers below is settled. That leaves no calculated state at a charge of −1 and −2, though one there may be stable. It may lie far lower, so any formation energy below may be far too high, and any charge beyond those that were calculated is a guess. As the Fermi level rises through the gap, the defect's charge goes from +2 to +1, then 0. (+2/+1) lies 2.16 eV above the valence-band top and 1.22 eV below the conduction-band bottom. (+1/0) lies 2.39 eV above the valence-band top and 0.99 eV below the conduction-band bottom.", "At a charge of +2, it has 4 S at 2.60 to 2.71 Å, where Ag had 4 S at 2.57 Å, and lies 0.6 Å off the site. At a charge of +1, with one unpaired electron and 58% of the atoms' spin on one Tm, it has 6 S at 2.61 to 2.96 Å, where Ag had 4 S at 2.57 Å, and lies 0.9 Å off the site. At a charge of 0, it has 4 S at 2.43 to 2.71 Å, where Ag had 4 S at 2.57 Å, and lies 0.9 Å off the site, and one S atom has moved 1.1 Å towards the defect's site.", "Formation energy, not settled: 3.09 eV with the Fermi level in mid-gap (−0.29 eV at the valence-band top and 4.25 eV at the conduction-band bottom), under the conditions of growth that favour the defect most, with chemical potentials, counted from the elements at 0 K, of −5.16 eV for Tm and 0.00 eV for Ag, in equilibrium with elemental Ag, solid BeS from the Materials Project, solid SiS₂ from the Materials Project and solid Tm₂S₃ from the Materials Project. Where the energy is below zero, the defect would form until it had moved the Fermi level.", "At a charge of +1 the defect can capture a hole from the valence-band top, which frees 2.16 eV. Its luminescence isn't settled, since its levels aren't, so these numbers are only for information. The atoms then move, by 22.2 amu^½ Å in mass-weighted distance, and give 0.19 eV to phonons, so the emission peaks at 1.97 eV. Of that relaxation, 0.08 eV is the correction for the cell's size, mostly for the ions' polarisation beyond it. The motion and its forces are only those within the cell. By the forces that set off that motion, the phonons' mean energy is 39 meV, and so the Huang–Rhys factor is 4.9. That makes the band 0.20 eV wide at half its height in the cold, and 0.25 eV at 300 K. The two states' parabolas cross 5.1 eV up, which is the classical barrier to capture without light. Any error in HSE06's gap passes into these energies.", "At a charge of 0, −2, −3 and −4 at least one starting structure didn't settle, or rearranged the whole cell, and is left out. The 4f electrons of Tm are held in the core, so any band edge, level or trapping that they would bring is left out.", "These further numbers aren't settled. States at a charge of 0, −1 and −2 aren't counted, since the whole cell rearranged. If they are counted, then by r²SCAN's own states, at +2, +1, 0, −1 and −2, (+1/0) lies 1.15 eV below the conduction-band bottom, (0/−2) lies 0.37 eV below the conduction-band bottom and the uncounted state at a charge of −1 misses being stable by 0.35 eV."]}, "run_times": {"this_property": ["Our DFT code, r²SCAN single point (8 atoms, 4×4×4 k-mesh): 11 s on 4 vCPUs (AMD EPYC 7R43).", "Our DFT code, HSE06 single point with band energies (8 atoms, 4×4×4 k-mesh, bands at 1 k-point): 13 s on 16 vCPUs (AMD EPYC).", "Our DFT code, r²SCAN single point with band energies (8 atoms, 5×5×5 k-mesh, bands at 4 k-points): 7 s on 4 vCPUs (Intel Xeon 6975P-C).", "Our DFT code, r²SCAN DFPT Γ-point phonons, permittivity and Born charges with their ground state (8 atoms, 5×5×5 k-mesh, further k-points of its own for the field's response): 87 s on 4 vCPUs (Intel Xeon Platinum 8488C).", "pydefect, finite-size charge corrections, 28 runs: 2 to 3 s each on 4 vCPUs (AMD EPYC), summing to 58 s.", "Its runs, timed or not, include those on the perfect crystal, and any on an element, but not those behind its hull of competing phases."]}}